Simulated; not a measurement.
{"formula": "Ag5VS4F2", "space_group": "Amm2", "property": "Seebeck coefficient against doping and temperature", "of": {"carriers": "electrons"}, "method": {"name": "Boltzmann equation at a constant relaxation time, on HSE06's bands with spin–orbit coupling, as our own script fitted them to its levels and r²SCAN's", "program": "The DFT code and BoltzTraP2 26.3.1", "known_error": "In our tests on 16 doped crystals with gaps under 1 eV in r²SCAN, it missed 66 measured coefficients by 20 μV/K in the median, and nine in ten by under 70."}, "notes": ["BoltzTraP2 interpolated the bands from 335 k-points that symmetry leaves distinct, and misses further points near the edges by about 2 meV.", "Each mass is that of one parabolic band with as many electrons and the same conductivity or Seebeck coefficient. Those are of the electrons alone, and count the undoped crystal's own among them.", "The values without an axis are for grains of all orientations side by side.", "While one sign of carrier conducts, the coefficient depends on how the relaxation time changes with energy, and not on its length. The second set of values has scattering in proportion to the density of states, which in doped crystals missed measurements by more, nearly always falling short, and sometimes had the wrong sign.", "The highest power factor is sought among the dopings of 10¹⁷ to 10²¹ per cm³ that give the coefficient the carriers' own sign, and leave the Fermi level within 0.5 eV of the gap.", "Doping only moves the Fermi level in the static crystal's bands, which is crude at 10²¹ per cm³. Phonon drag and polarons are left out, and whether the crystal can be so doped or so heated isn't calculated.", "The remaining notes are on the crystal's structure and ground state.", "r²SCAN puts Cu's and Ag's filled d levels too high, so such a compound's gap is typically 0.6 to 1.1 eV too narrow, and can close."], "caution": "Some of these results are doubtful; see the notes after them.", "values": {"net_doping_per_cm3": [1e+18, 1e+19, 1e+20, 1e+21], "seebeck_coefficient_microvolt_per_K": {"300 K": [-531, -337, -165, -41], "600 K": [-632, -434, -242, -80], "900 K": [-574, -484, -290, -114]}, "seebeck_coefficient_with_scattering_by_density_of_states_microvolt_per_K": {"300 K": [-448, -258, -111, -11], "600 K": [-560, -364, -180, -31], "900 K": [-569, -417, -225, -56]}, "seebeck_coefficient_by_axis_microvolt_per_K": {"a": {"300 K": [-526, -330, -154, -25], "600 K": [-614, -416, -223, -53], "900 K": [-477, -458, -264, -83]}, "b": {"300 K": [-545, -352, -182, -45], "600 K": [-648, -450, -255, -87], "900 K": [-622, -497, -302, -122]}, "c": {"300 K": [-519, -324, -152, -44], "600 K": [-624, -427, -237, -85], "900 K": [-573, -482, -289, -117]}}, "conductivity_over_relaxation_time_1e18_per_ohm_m_s": {"300 K": [0.029, 0.29, 3.1, 28], "600 K": [0.03, 0.3, 3.0, 26], "900 K": [0.033, 0.28, 2.8, 24]}, "conductivity_over_relaxation_time_by_axis_1e18_per_ohm_m_s": {"a": {"300 K": [0.023, 0.23, 2.3, 16], "600 K": [0.021, 0.21, 2.1, 14], "900 K": [0.022, 0.18, 1.7, 12]}, "b": {"300 K": [0.033, 0.34, 3.8, 42], "600 K": [0.04, 0.4, 4.1, 40], "900 K": [0.045, 0.4, 4.0, 36]}, "c": {"300 K": [0.031, 0.31, 3.1, 27], "600 K": [0.03, 0.3, 2.9, 25], "900 K": [0.031, 0.27, 2.7, 23]}}, "undoped_seebeck_coefficient_microvolt_per_K": {"600 K": 4, "900 K": -19}, "undoped_seebeck_coefficient_with_scattering_by_density_of_states_microvolt_per_K": {"600 K": -479, "900 K": -320}, "undoped_seebeck_coefficient_by_axis_microvolt_per_K": {"a": {"600 K": 355, "900 K": 218}, "b": {"600 K": -309, "900 K": -198}, "c": {"600 K": -37, "900 K": -21}}, "undoped_conductivity_over_relaxation_time_1e18_per_ohm_m_s": {"600 K": 0.00025, "900 K": 0.016}, "undoped_conductivity_over_relaxation_time_by_axis_1e18_per_ohm_m_s": {"a": {"600 K": 0.00026, "900 K": 0.014}, "b": {"600 K": 0.00026, "900 K": 0.018}, "c": {"600 K": 0.00023, "900 K": 0.015}}, "undoped_carriers_of_each_sign_per_cm3": {"600 K": 4200000000000000.0, "900 K": 3e+17}, "fermi_level_above_the_conduction_band_bottom_eV": {"300 K": [-0.09, -0.02, 0.06, 0.25], "600 K": [-0.24, -0.12, 0.02, 0.23], "900 K": [-0.41, -0.23, -0.04, 0.21]}, "conductivity_mass_in_electron_masses": {"300 K": [0.97, 0.97, 0.92, 0.99], "600 K": [0.93, 0.93, 0.93, 1.1], "900 K": [1.0, 1.0, 1.0, 1.2]}, "seebeck_mass_in_electron_masses": {"300 K": [1.3, 1.4, 1.5, 1.4], "600 K": [1.5, 1.5, 1.5, 1.4], "900 K": [1.5, 1.5, 1.4, 1.4]}, "highest_power_factor_over_relaxation_time_1e10_W_per_m_K2_s": {"300 K": 9.0, "600 K": 22, "900 K": 34}, "doping_at_that_power_factor_per_cm3": {"300 K": 2e+20, "600 K": 3e+20, "900 K": 5e+20}, "seebeck_coefficient_at_that_power_factor_microvolt_per_K": {"300 K": -119, "600 K": -150, "900 K": -162}, "gap_of_these_bands_eV": 1.1}, "structure": {"cell": {"a": 6.913, "b": 11.184, "c": 5.92}, "sites": [["Ag", "2a", 0, 0, 0], ["Ag", "8f", 0.2535, 0.1921, 0.4691], ["V", "2b", 0.5, 0, 0.9067], ["S", "4c", 0.2475, 0, 0.6884], ["S", "4e", 0.5, 0.1558, 0.125], ["F", "4d", 0, 0.186, 0.1928]], "relaxed_in": "r²SCAN", "starting_structure": "a calculated one, made by putting other elements into a structure from the Materials Project or the Crystallography Open Database and relaxing it with the learned potential PET-OMat"}, "ground_state": {"method": "r²SCAN", "program": "dft", "energy_above_hull_meV_per_atom": 197, "magnetic_order": "none"}, "notes_on_the_results": {"notes": ["The bands are r²SCAN's, corrected by a fit to HSE06's own levels at 50 k-points. Near the edges the fit misses a point that is left out of it by about 8 meV, on average.", "The bands have a gap of 1.10 eV, against a gap of 0.44 eV in r²SCAN with spin–orbit coupling.", "Within 0.3 eV of their bottom, the conduction bands have minima at the zone-boundary point k = (0.5, 1, 0) (one valley) and at the zone-boundary point k = (0, 1, 0) (one valley, 0.06 eV higher). Here k is in the reciprocal axes of the conventional cell. Valleys with a barrier of under 15 meV between them count as one.", "The undoped crystal's own electrons and holes change the coefficient by 10 μV/K or more up to 10¹⁸ per cm³ at 900 K, and the second set's often at heavier doping and lower temperature too. Those values hang on the gap, and on giving electrons and holes the same relaxation time.", "The undoped values hang on the gap, and the coefficient above all on the assumption that electrons and holes have the same relaxation time. At 600 K the two sets disagree even in its sign, so the bands alone don't settle it. At 600 K they hold only for a perfect crystal, since a real one's defects can outnumber so few carriers. At 600 K the coefficient can be tens of μV/K off, since the sums count no state over 18 kT from the Fermi level. At 300 K the gap is too wide for the sums to give them."]}, "run_times": {"this_property": ["r²SCAN+SOC single point with band energies, 9 runs (12 atoms, 96 k-points): from 14 s (bands at 2 k-points) to 48 s (bands at 83 k-points) on 16 vCPUs (AMD EPYC), summing to 4.9 min.", "Gaussian-process model of a hybrid's correction to the bands, 4 runs: 2 to 3 s each on 4 vCPUs (AMD EPYC), summing to 10 s.", "HSE06+SOC single point with band energies, 4 runs (12 atoms, 3×3×3 k-mesh, light settings): from 2.5 min (bands at 9 k-points) to 3.5 min (bands at 12 k-points) on 16 vCPUs (AMD EPYC), summing to 12 min.", "BoltzTraP2, band interpolation and Boltzmann transport (12 atoms, 16 bands, 335 irreducible k-points): 16 s on 4 vCPUs (AMD EPYC).", "BoltzTraP2, band interpolation and search for valleys (12 atoms, 16 bands, 335 irreducible k-points): 13 s on 4 vCPUs (AMD EPYC).", "Together these used 4.5 vCPU-hours."]}}